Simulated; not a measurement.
{"formula": "NaCaBrCl2", "space_group": "P2_1/m", "property": "orbital make-up of the electronic states", "method": {"name": "r²SCAN+rVV10, with Löwdin's projections of the states", "program": "our DFT code", "known_error": "In our tests on 61 crystals, our DFT code and VASP agreed within 0.05 eV on a centre and 1 point on a share nine times in ten, but another choice of orbitals often changes a share by 10 to 60% of itself, and typically moves a centre by 0.1 eV, or by 0.3 for an early metal's d and 0.7 for a metal's p."}, "notes": ["Our DFT code projects the states on free atoms' orbitals, made orthogonal by Löwdin's method, and our own script averages over energy, so counts and shares are approximate.", "A shell's centre is the mean energy of the middle 80% of its filled states, over all its element's atoms, and its marks are the means around their 10% and 90% points. Its count includes its share of the bonds, so a formally empty shell has one too.", "Energies are from the valence-band top, and states are counted down to −17 eV. A shell may have gaps between its marks, so its centre is a mean and needn't be a level. Weight in a distant band can pull a mark far out, and the centre too.", "The shares of the highest filled and the lowest empty state are means over any states that are degenerate with them. Those within 0.3 eV can differ, since a flatter band nearby can outweigh that state.", "The empty d shell of Ca is projected on for the shares, and not for the counts.", "The d shell of Ca is wide enough to take in part of the neighbours' states, so its weight in the filled states can be too high.", "These states are calculated without spin–orbit coupling, which would split Br 4p.", "The remaining notes are on the crystal's structure and ground state.", "The gap of a halide in r²SCAN+rVV10 is typically 25 to 35% too narrow, by our tests."], "caution": "Some of these results are doubtful; see the notes after them.", "structure": {"cell": {"a": 7.404, "b": 4.471, "c": 8.622, "beta": 93.86}, "sites": [["Na", "2e", 0.1971, 0.25, 0.441], ["Ca", "2e", 0.732, 0.25, 0.0814], ["Br", "2e", 0.1403, 0.25, 0.118], ["Cl", "2e", 0.4667, 0.25, 0.8338], ["Cl", "2e", 0.8097, 0.25, 0.4017]], "relaxed_in": "r²SCAN+rVV10", "starting_structure": "a calculated one from the Alexandria database"}, "values": {"filled_shells": {"Br 4p": {"electrons_per_atom": 5.7, "centre_eV": -0.99, "lower_mark_eV": -2.2, "upper_mark_eV": -0.1}, "Cl 3p": {"electrons_per_atom": 5.8, "centre_eV": -1.37, "lower_mark_eV": -2.3, "upper_mark_eV": -0.5}}, "shares_within_0.3_eV_of_the_valence_band_top_percent": {"Br 4p": 72, "Cl 3p": 24, "Ca 3d": 3, "the rest": 1}, "shares_within_0.3_eV_of_the_conduction_band_bottom_percent": {"Cl 3p": 2, "Ca 3d": 1, "Br 4p": 1, "the rest": 96}, "shares_of_the_highest_filled_state_percent": {"Br 4p": 67, "Cl 3p": 30, "Ca 3d": 2, "the rest": 1}, "shares_of_the_lowest_empty_state_percent": {"the rest": 99}}, "ground_state": {"method": "r²SCAN+rVV10", "program": "our DFT code", "energy_above_hull_meV_per_atom": 85, "magnetic_order": "none"}, "notes_on_the_results": {"notes": ["The rest of the states lies in shells that aren't named, such as most elements' outer s, or in no orbital, as between the atoms. At the conduction-band bottom it is so large that the named shells are a poor description. Most metals' empty p shells aren't projected on, so their neighbours' counts and shares take in part of that weight."]}, "run_times": {"this_property": ["Our DFT code, r²SCAN+rVV10 single point with density of states, 2 runs (10 atoms, 72 k-points, 728-point k-mesh for the density of states): 22 to 31 s each on 16 vCPUs (Intel Xeon).", "Of these, the runs added for the analysis of the shells (methods run: r²SCAN+rVV10) used 8.3 vCPU-minutes.", "Of these, the runs added for the analysis of the band edges (methods run: r²SCAN+rVV10) used 5.9 vCPU-minutes.", "A calculation may also rest on runs that weren't added for it."]}}